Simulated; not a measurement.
{"property": "formation energy and charge levels of a defect in a 2D semiconductor or insulator", "host": "monolayer WS₂ (2H)", "formula": "WS2", "defect": "P on a site of S beside P on a site of S in the same plane of atoms", "symbol": "P_S–P_S", "series": ["Atoms on a site of S, beside another of the same in the same plane of atoms, in monolayer WS₂, with what is put in changing", "Monolayers with P on the site of an anion beside P on the site of an anion in the same plane of atoms, with the host changing"], "method": "Plane-wave PAW DFT in our DFT code, on a free-standing monolayer that repeats only in its plane, with no symmetry and no vibrations. r²SCAN+rVV10 made 61 rough relaxations in a cell of 48 sites at one k-point, from different sites, remade bonds, random moves and net spins, and from the lowest neutral shapes among 120 relaxations in a learned potential. The search had no starts from the learned potential PET-MAD. In 3,051 other cases its starts gave a neutral form over 0.1 eV (4% of a typical gap) below the other first starts' in 1.0%, and such a form of another defect in 2.4%. That test covered only neutral states. r²SCAN+rVV10 relaxed the lowest few at each charge in the main cell of 108 sites at Γ, and HSE06, which has no dispersion here, relaxed the lowest few of those, and each charge's shape at the next. r²SCAN+rVV10 also tried HSE06's lowest. rev-vdW-DF2 relaxed only r²SCAN+rVV10's lowest, or failing that HSE06's. Each of these three functionals has its own lattice, which is held. Forces were brought under 0.025 eV/Å. The charges from −2 to +2 were tried. The screened hybrid is a single point on HSE06's structure. It is r²SCAN with a share of exact exchange that follows the sheet's calculated screening, from 7% at short range to 100% at long range. Spin–orbit coupling is only in the values that name it, which are single points with any moment along the normal. Each listed charge's lowest state in the main cell was tested by our DFT code's search for lower electronic states. A charged cell is corrected to a lone defect by our own form of the dielectric-slab correction (after Komsa and others, Phys. Rev. X 4, 031044), with r²SCAN+rVV10's static polarisabilities and the far atoms' potentials.", "lab_check_and_known_error": "This kind missed its lab check for levels, sites and ionisation energies, and passed it for the type of doping. The levels were measured by tunnelling in Mo and W dichalcogenides on substrates, while these sheets are free, and are themselves uncertain by 0.1 to 0.35 eV. With spin–orbit shifts added, HSE06's one-electron levels missed 21 measured depths by 0.30 eV on average (14% of the gap, against a mark of 10%), mostly by being shallower, and ordered 87% of clearly different pairs rightly. Its charge transition levels missed 12 by 0.29 eV (15%), the screened hybrid's by 0.27 (14%), and both ordered only 55% rightly. HSE06 had the measured type of doping in 24 of 26 cases, and the site, shape or spin in 10 of 14, some of them measured on thicker crystals, and two hosts' ionisation energies missed by 3% on average. Before doubtful measurements were set aside those were 25 of 29, 10 of 15 and, for three hosts, 6%. No formation energy was checked against a measurement. In r²SCAN+rVV10, and mostly in Mo and W dichalcogenides, a cell about twice as large moved formation energies and levels by 0.02 eV on average (under 1% of the mean energy or gap), though a shallow carrier's can move by 0.2. In that functional VASP repeated 49 formation energies to 0.02 eV on average (0.7% of their mean size), and 99 levels to under 0.01 eV (0.3% of the gap). In 59 cases from across this kind, a search with three times the starts found an HSE06 state that was over 0.1 eV lower (4% of a typical gap) at 10 of 195 charges, by up to 0.85 eV, though at none in a Mo or W dichalcogenide.", "definitions": "A defect counts as named while its guests stay near their sites and no other atom leaves its own by most of a bond. Other defects of the same atoms, such as swaps, weren't searched in full. Charge transition levels are thermodynamic, between the lowest shapes and spins found at each charge, and include the weakly screened energy of charging a sheet in vacuum. Of the band gaps, only the screened hybrid's and G₀W₀'s have that energy too, so a level just beyond another method's edge (a negative depth) can be inside a free sheet's gap. The screened hybrid's depths can be a few tenths of an eV too large, as its gap is mostly wider than G₀W₀'s and lacks spin–orbit coupling. A substrate or a dielectric would narrow the gap, and make donors and acceptors shallower. A carrier spreads over the cell if its mean weight on the outer half of the atoms is over 60% of that on all. A charge that is only such a carrier isn't counted, and a method that doesn't hold a charge has no value for its levels. A defect that is positive at mid-gap acts as a donor, and one that is negative as an acceptor, while a neutral one may still be a deep trap. There two charges are given where a level lies within 0.1 eV, and a neutral defect's spread carrier counts as given up. The screening length is 2π times the in-plane polarisability. One-electron levels are Kohn–Sham eigenvalues above that method's valence band, aligned by the far atoms with no charge correction. They're among the ten bands on either side of the last filled one, less those that spread over the cell. Without spin or spin–orbit coupling each holds two electrons. HSE06's solid reservoirs have r²SCAN+rVV10's cells, which are scaled to its own minimum unless they hold layers, chains or molecules. In a limit that is rich in one of the host's elements, the monolayer sets the other's, and no further compound is considered. A method in which the monolayer is unstable against its elements has no such limits. Heights count from the bent sheet, and nearest atoms are in Å from the defect's middle, with z along the normal. Moments are Hirshfeld's. A small v is a vacancy.", "notes": ["P_S–P_S(0) is counted, in r²SCAN+rVV10 and the runs that start from it, with a net spin of 2 μB.", "P_S–P_S(0) has another spin within 0.05 eV in HSE06, so its spin is undecided.", "P_S–P_S(0) has opposed moments in HSE06, which favours them, so it may be a broken-symmetry stand-in for the true spin state. Its largest moment is 0.3 μB there, and 0.2 in r²SCAN+rVV10.", "In HSE06 the level to the charge +2 lies well inside the valence band, and isn't listed.", "At the charge +1, HSE06 didn't hold a further hole at the defect."], "host_values": {"lattice_constants_Å": {"HSE06": [3.159], "r²SCAN+rVV10": [3.17], "rev-vdW-DF2": [3.173]}, "bonds_in_HSE06_Å": {"W–S": [2.4]}, "band_gap_eV": {"HSE06": 2.36, "screened hybrid": 2.93, "r²SCAN+rVV10": 1.97, "rev-vdW-DF2": 1.86, "r²SCAN+rVV10 with spin–orbit coupling": 1.71, "G₀W₀ from r²SCAN, on HSE06's structure": 2.7}, "valence_band_from_the_vacuum_eV": {"HSE06": -6.11, "screened hybrid": -6.43, "r²SCAN+rVV10": -5.95, "rev-vdW-DF2": -5.93, "r²SCAN+rVV10 with spin–orbit coupling": -5.72}, "static_screening_length_in_r²SCAN+rVV10_Å": 37.7, "formation_energy_eV_per_formula_unit": {"HSE06": -2.74, "r²SCAN+rVV10": -2.55, "rev-vdW-DF2": -2.49}}, "formation_energy_when_neutral_eV": {"caution": "Some of these results are doubtful; see the notes after them.", "from black P and α-S": {"HSE06": 4.31, "r²SCAN+rVV10": 4.22, "rev-vdW-DF2": 4.02}, "on the two limits": "They are lower bounds, since a guest's own compounds with the host's elements may form first, which can raise them by several eV.", "W-rich, with P from black P": {"HSE06": 1.57, "r²SCAN+rVV10": 1.67, "rev-vdW-DF2": 1.53}, "S-rich, with P from black P": {"HSE06": 4.31, "r²SCAN+rVV10": 4.22, "rev-vdW-DF2": 4.02}, "notes_on_the_results": {"caution": ["At the charge 0, r²SCAN+rVV10 has another shape or spin than HSE06, and rev-vdW-DF2 starts from that."]}}, "energy_to_part_it_into_its_two_neutral_defects_eV": {"HSE06": 0.08, "r²SCAN+rVV10": 0.09, "rev-vdW-DF2": 0.15}, "charge_with_the_Fermi_level_at_mid_gap": {"HSE06": "-1", "screened hybrid": "-1", "r²SCAN+rVV10": "-1", "rev-vdW-DF2": "-1"}, "charges_stable_within_the_gap": {"HSE06": [0, -1, -2], "screened hybrid": [0, -1, -2]}, "charge_transition_levels": [{"transition": "(0/-1)", "caution": "Some of these results are doubtful; see the notes after them.", "from_the_vacuum_eV": {"HSE06": -5.46, "screened hybrid": -5.46, "r²SCAN+rVV10": -5.39, "rev-vdW-DF2": -5.39, "r²SCAN+rVV10 with spin–orbit coupling": -5.25}, "above_the_valence_band_eV": {"HSE06": 0.65, "screened hybrid": 0.97, "r²SCAN+rVV10": 0.57, "rev-vdW-DF2": 0.54, "r²SCAN+rVV10 with spin–orbit coupling": 0.47}, "below_the_conduction_band_eV": {"HSE06": 1.71, "screened hybrid": 1.96, "r²SCAN+rVV10": 1.41, "rev-vdW-DF2": 1.32, "r²SCAN+rVV10 with spin–orbit coupling": 1.24}, "notes_on_the_results": {"caution": ["At the charge 0, r²SCAN+rVV10 has another shape or spin than HSE06, and rev-vdW-DF2 starts from that."]}}, {"transition": "(-1/-2)", "from_the_vacuum_eV": {"HSE06": -4.41, "screened hybrid": -4.4, "r²SCAN+rVV10": -4.35, "rev-vdW-DF2": -4.41, "r²SCAN+rVV10 with spin–orbit coupling": -4.33}, "above_the_valence_band_eV": {"HSE06": 1.71, "screened hybrid": 2.03, "r²SCAN+rVV10": 1.6, "rev-vdW-DF2": 1.52, "r²SCAN+rVV10 with spin–orbit coupling": 1.39}, "below_the_conduction_band_eV": {"HSE06": 0.66, "screened hybrid": 0.9, "r²SCAN+rVV10": 0.37, "rev-vdW-DF2": 0.35, "r²SCAN+rVV10 with spin–orbit coupling": 0.32}}], "agreement_of_the_methods": "HSE06, r²SCAN+rVV10 and rev-vdW-DF2 agree on the sign of the formation energy from the elements, and span 0.29 eV, or 7% of the largest. HSE06, screened hybrid, r²SCAN+rVV10 and rev-vdW-DF2 agree on its charge at mid-gap. From the vacuum, the 4 functionals' (0/-1) levels span 0.07 eV, or 3% of HSE06's gap. From the vacuum, the 4 functionals' (-1/-2) levels span 0.06 eV, or 3% of HSE06's gap.", "states": [{"charge": 0, "method": "HSE06", "net_spin_μB": 0, "structure": "One P lies on a site of S, with 3 W at 2.38 Å. One P lies on a site of S, with 3 W at 2.38 Å. The two sites are 3.15 Å apart, in one plane of atoms. The P and the other P are 3.19 Å apart.", "largest_moments_μB": ["P 0.30", "P -0.30", "W -0.10", "W 0.10"], "Bader_charges_e": ["P -0.50", "P -0.51"], "one_electron_levels_in_the_gap_eV": {"HSE06": ["0.55: up, empty, 43% on W, 34% on P, 23% on S", "0.56: down, empty, 43% on W, 34% on P, 23% on S"], "r²SCAN+rVV10 with spin–orbit coupling": ["0.16 (×2): empty"]}, "nearest_atoms": ["P 0.80 -1.38 1.53", "P -0.80 1.38 1.53", "W 0.78 -3.21 0.02", "W -2.39 2.28 0.02", "W 2.39 -0.46 0.03", "W 0.80 2.30 0.03", "W -0.83 -0.48 0.04", "S 0.79 -1.38 -1.53", "S -0.80 1.37 -1.53", "S -2.38 4.12 1.57", "S 2.38 -4.13 1.57", "S 3.98 -1.39 1.57", "S 2.38 1.37 1.57", "S 0.79 4.14 1.57", "S -3.98 1.35 1.57", "S -0.82 -4.13 1.57", "S -2.43 -1.40 1.57"], "next_states_found": [{"higher_by_eV": {"HSE06": 0.02}, "net_spin_μB": 2, "structure": "One P lies on a site of S, with 3 W at 2.40 Å. One P lies on a site of S, with 3 W at 2.41 Å. The two sites are 3.16 Å apart, in one plane of atoms. The P and the other P are 3.16 Å apart."}]}, {"charge": -1, "method": "HSE06", "net_spin_μB": 1, "structure": "One P lies on a site of S, with 3 W at 2.41 Å. One P lies on a site of S, with 3 W at 2.42 Å. The two sites are 3.15 Å apart, in one plane of atoms. The P and the other P are 3.18 Å apart.", "largest_moments_μB": ["W 0.22", "P 0.16", "P 0.15", "W 0.10", "W 0.10"], "Bader_charges_e": ["P -0.54", "P -0.54"], "one_electron_levels_in_the_gap_eV": {"HSE06": ["0.05: up, filled, 54% on W, 32% on S, 14% on P", "0.74: down, empty, 47% on W, 29% on P, 24% on S"], "r²SCAN+rVV10 with spin–orbit coupling": ["0.27: empty"]}, "charge_correction_eV": 0.79, "nearest_atoms": ["P 0.79 -1.38 1.59", "P -0.79 1.38 1.59", "W -0.82 -0.47 0.02", "W 2.38 -0.48 0.01", "W 0.77 2.30 0.01", "W 0.79 -3.19 0.00", "W -2.37 2.28 0.00", "S 0.79 -1.37 -1.55", "S -0.79 1.37 -1.55", "S 2.36 1.36 1.56", "S -2.37 4.10 1.56", "S 2.37 -4.11 1.56", "S -3.95 1.36 1.56", "S -0.80 -4.10 1.56", "S 0.78 4.12 1.56", "S 3.96 -1.38 1.56", "S -2.40 -1.39 1.56"]}, {"charge": -2, "method": "HSE06", "net_spin_μB": 0, "structure": "One P lies 0.07 Å outwards from a site of S, with 3 W at 2.44 Å. One P lies 0.07 Å outwards from a site of S, with 3 W at 2.44 Å. The two sites are 3.16 Å apart, in one plane of atoms. The P and the other P are 3.12 Å apart.", "Bader_charges_e": ["P -0.57", "P -0.57"], "one_electron_levels_in_the_gap_eV": {"HSE06": ["0.08: filled, 47% on W, 29% on P, 24% on S", "0.24: filled, 63% on W, 29% on S, 8% on P", "0.35 (×2): filled, 56% on W, 26% on S, 18% on P"], "r²SCAN+rVV10 with spin–orbit coupling": ["0.18 (×2): filled", "0.29 (×2): filled"]}, "charge_correction_eV": 3.22, "nearest_atoms": ["P 0.78 -1.35 1.61", "P -0.78 1.35 1.61", "W 0.79 -3.18 -0.02", "W -2.36 2.28 -0.02", "W 2.37 -0.47 -0.02", "W 0.78 2.28 -0.02", "W -0.78 -0.45 -0.03", "S -2.35 -1.35 1.54", "S 2.35 1.36 1.54", "S -0.78 -4.09 1.54", "S -3.93 1.37 1.54", "S -2.36 4.09 1.55", "S 2.36 -4.09 1.55", "S 0.80 -1.37 -1.59", "S -0.78 1.38 -1.59", "S 3.94 -1.37 1.55", "S 0.79 4.09 1.55"]}], "lowest_neutral_shapes_of_the_search": [{"method": "r²SCAN+rVV10, roughly, in the small cell", "above_the_lowest_eV": 0.0, "net_spin_μB": 2, "structure": "One P lies on a site of S, with 3 W at 2.40 Å. One P lies 0.08 Å outwards from a site of S, with 3 W at 2.44 Å. The two sites are 3.17 Å apart, in one plane of atoms. The P and the other P are 3.18 Å apart."}, {"method": "r²SCAN+rVV10, roughly, in the small cell", "above_the_lowest_eV": 2.33, "net_spin_μB": 0, "structure": "One P lies 0.17 Å outwards and 0.05 Å sideways from a site of S, with 1 P at 2.34 Å and 3 W at 2.50 (×2) and 2.61 Å. One P lies 0.37 Å beyond the sheet's outer plane of atoms, in a hollow, with 1 S at 2.14 Å, 1 P at 2.34 Å and 3 W at 2.40, 2.82 and 2.89 Å. A site of S is empty, and around it W–W is 2.92 (×2) and 3.05 Å, against 3.17 Å in the perfect sheet. The two sites are 3.18 Å apart, in one plane of atoms. Of the host's atoms, these have drawn apart: S–W from 2.41 to 3.22 Å. The P and the other P are 2.34 Å apart."}], "run_times": ["r²SCAN+rVV10 single point in our DFT code (48 atoms): 13 s on 4 vCPUs (AMD EPYC).", "r²SCAN+rVV10 rough relaxations of the search, up to eight in turn, in our DFT code, 15 runs (48 atoms): 35 to 1,311 s each on 4 vCPUs (AMD EPYC, AMD EPYC 9755, Intel Xeon).", "relaxations with a learned potential, and not DFT (48 atoms): 7 s on one shared H100.", "r²SCAN+rVV10 single point in our DFT code, 6 runs (108 atoms): 21 to 105 s each on 16 vCPUs (AMD EPYC, AMD EPYC 9755, Intel Xeon 6975P-C).", "r²SCAN+rVV10 relaxation in our DFT code, 10 runs (108 atoms): 83 to 322 s each on 16 vCPUs (AMD EPYC 9755).", "HSE06 single point in our DFT code (108 atoms): 15 s on one H200.", "HSE06 relaxation in our DFT code, 7 runs (108 atoms): 11 to 27 s each on one H100.", "HSE06 search for a lower electronic state in our DFT code, 4 runs (108 atoms): 31 to 119 s each on one H100.", "r²SCAN+rVV10 search for a lower electronic state in our DFT code, 5 runs (108 atoms): 307 to 909 s each on 16 vCPUs (AMD EPYC 9755).", "screened hybrid single point in our DFT code (108 atoms): 20 s on one H200.", "screened hybrid single point with a search for a lower electronic state in our DFT code, 4 runs (108 atoms): 37 to 86 s each on one H100.", "rev-vdW-DF2 single point in our DFT code (108 atoms): 19 s on 16 vCPUs (AMD EPYC).", "rev-vdW-DF2 relaxation with a search for a lower electronic state in our DFT code, 4 runs (108 atoms): 83 to 288 s each on 16 vCPUs (AMD EPYC 9755, Intel Xeon 6975P-C).", "r²SCAN+rVV10 spin–orbit single point in our DFT code (108 atoms): 9 s on one H200.", "r²SCAN+rVV10 spin–orbit single point with a search for a lower electronic state in our DFT code, 4 runs (108 atoms): 17 to 33 s each on one H100."]}